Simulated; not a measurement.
{"series": "Reductive elimination of H–I from MHI, in the gas", "what_changes": "the central atom, M", "about": "These values are gathered from the members' own records, and the series may have further members that aren't given here. A pair of members is compared in the methods that have both. The methods disagree on it if two put it in opposite orders, each by more than any stated margin, and it's otherwise too close to tell if one is within that margin. Signs are counted likewise. A percentage is null where the mean size is within the margin. Agreement between methods doesn't show that they're right.", "quantities": [{"quantity": "the reaction's enthalpy at 298 K, in kJ/mol", "methods_and_checks": ["Single points, in Gaussian bases, on PBE0-D3(BJ) structures, with shared vibrational and spin–orbit terms. CCSD(T) is in a triple-zeta basis, with MP2's correction to quadruple zeta. A member may never have been made. The check that follows covers only the members that are marked as within it. On 16 measured enthalpies of reductive elimination (of H2, CH4, SiH4 or a halogen, mostly from groups 13 and 14), ωB97M-V is off by a mean of 11 kJ/mol (3.7%), and passes the marks that were set beforehand."], "members": [{"member": "CoHI", "note": "CoHI has a degenerate ground state, whose spin–orbit lowering (about 11 kJ/mol to first order) is treated only roughly, and may be missed in part or wholly. Every method shares that error. Co has a degenerate ground state, whose spin–orbit lowering (about 10 kJ/mol to first order) is treated only roughly, and may be missed in part or wholly. Every method shares that error. Its own record has more doubts.", "ωB97M-V": 195.1, "PBE0-D3(BJ)": 214.1, "r²SCAN-D4": 231.7, "ωB97M(2)": 205.5, "CCSD(T)": 197.3}, {"member": "NiHI", "note": "Ni has a degenerate ground state, whose spin–orbit lowering (about 7 kJ/mol to first order) is treated only roughly, and may be missed in part or wholly. Every method shares that error. The methods disagree on the spin of Ni: the broken-symmetry singlet (a mixture of spins, with ⟨S²⟩ = 1.00 in ωB97M-V) is lower in ωB97M(2). Every value is for the triplet. CCSD(T) is unsure for NiHI, whose T1 diagnostic is 0.044. The DFT code warned of NiHI in CCSD(T) (reference not lowest), so that method's value is less sure. Its own record has more doubts.", "ωB97M-V": 185.8, "PBE0-D3(BJ)": 195.0, "r²SCAN-D4": 227.9, "ωB97M(2)": 205.8, "CCSD(T)": 187.4}, {"member": "ZnHI", "note": "In ωB97M-V, the saddle is a mixture of spins (⟨S²⟩ is 0.31, against 0.00 for a pure singlet), and its energy isn't corrected for that.", "ωB97M-V": 131.7, "PBE0-D3(BJ)": 135.6, "r²SCAN-D4": 149.3, "ωB97M(2)": 137.1, "CCSD(T)": 133.0}, {"member": "SeHI", "note": "Se has a degenerate ground state, whose spin–orbit lowering (about 12 kJ/mol to first order) is treated only roughly, and may be missed in part or wholly. Every method shares that error. Its own record has more doubts.", "ωB97M-V": 181.9, "PBE0-D3(BJ)": 198.3, "r²SCAN-D4": 196.7, "ωB97M(2)": 189.8, "CCSD(T)": 181.9}, {"member": "TeHI", "note": "Te has a degenerate ground state, whose spin–orbit lowering (about 27 kJ/mol to first order) is treated only roughly, and may be missed in part or wholly. Every method shares that error. Its own record has more doubts.", "ωB97M-V": 130.6, "PBE0-D3(BJ)": 147.5, "r²SCAN-D4": 140.7, "ωB97M(2)": 139.7, "CCSD(T)": 132.5}], "agreement": {"margin": 4.0, "all methods": {"on_each_member's_sign": {"agree": 5, "disagree": 0}, "on_each_pair's_order": {"agree": 7, "disagree": 1, "too_close_to_tell": 2}}, "PBE0-D3(BJ) against ωB97M-V": {"on_each_member's_sign": {"agree": 5, "disagree": 0}, "on_each_pair's_order": {"agree": 8, "disagree": 0, "too_close_to_tell": 2}, "mean_difference": 13.1, "mean_absolute_difference_as_percent_of_the_mean_size": 7.9, "mean_absolute_difference_in_changes_between_members_as_percent_of_their_mean_size": 20.7}, "r²SCAN-D4 against ωB97M-V": {"on_each_member's_sign": {"agree": 5, "disagree": 0}, "on_each_pair's_order": {"agree": 7, "disagree": 0, "too_close_to_tell": 3}, "mean_difference": 24.2, "mean_absolute_difference_as_percent_of_the_mean_size": 14.7, "mean_absolute_difference_in_changes_between_members_as_percent_of_their_mean_size": 46.9}, "ωB97M(2) against ωB97M-V": {"on_each_member's_sign": {"agree": 5, "disagree": 0}, "on_each_pair's_order": {"agree": 7, "disagree": 0, "too_close_to_tell": 3}, "mean_difference": 10.6, "mean_absolute_difference_as_percent_of_the_mean_size": 6.4, "mean_absolute_difference_in_changes_between_members_as_percent_of_their_mean_size": 17.3}, "CCSD(T) against ωB97M-V": {"on_each_member's_sign": {"agree": 5, "disagree": 0}, "on_each_pair's_order": {"agree": 8, "disagree": 0, "too_close_to_tell": 2}, "mean_difference": 1.4, "mean_absolute_difference_as_percent_of_the_mean_size": 0.8, "mean_absolute_difference_in_changes_between_members_as_percent_of_their_mean_size": 2.7}}}, {"quantity": "the saddle point's enthalpy over the separate reactants at 298 K, in kJ/mol", "methods_and_checks": ["Single points, in Gaussian bases, on PBE0-D3(BJ) structures, with shared vibrational and spin–orbit terms. CCSD(T) is in a triple-zeta basis, with MP2's correction to quadruple zeta. A member may never have been made. The check that follows covers only the members that are marked as within it. A check on 9 measured activation energies (of β-hydride elimination from alkyls of B, Al and Ga, and of the decay of SiH4, Si2H6 and GeH4) missed its marks, as only 5 gave a saddle in PBE0. With ωB97M-V added for such saddles, 9 of the same cases give one, and ωB97M-V is off by a mean of 10 kJ/mol (6.3%), and most on Si2H6, whose saddle lies under its products. Its changes between like molecules are 83% off, and too few are clear for a verdict."], "members": [{"member": "CoHI", "note": "PBE0-D3(BJ) gave no saddle here that could be followed down to both sides, so for this barrier the structures and vibrations of the saddle and the reactants are ωB97M-V's. CoHI has a degenerate ground state, whose spin–orbit lowering (about 11 kJ/mol to first order) is treated only roughly, and may be missed in part or wholly. Every method shares that error. CCSD(T) is unsure for the saddle, whose T1 diagnostic is 0.051. Its own record has more doubts.", "ωB97M-V": 216.4, "PBE0-D3(BJ)": 193.7, "r²SCAN-D4": 188.1, "ωB97M(2)": 205.2, "CCSD(T)": 221.0}, {"member": "NiHI", "note": "In enthalpy the saddle lies below the separate products, so parting those takes more than this barrier. Ni has a degenerate ground state, whose spin–orbit lowering (about 7 kJ/mol to first order) is treated only roughly, and may be missed in part or wholly. Every method shares that error. The DFT code warned of the saddle in r²SCAN-D4 (changed spin), so that method's value is less sure. CCSD(T) is unsure for NiHI, whose T1 diagnostic is 0.044. The DFT code warned of NiHI in CCSD(T) (reference not lowest), so that method's value is less sure. The DFT code warned of the saddle in CCSD(T) (reference not lowest), so that method's value is less sure. Its own record has more doubts.", "ωB97M-V": 167.8, "PBE0-D3(BJ)": 145.3, "r²SCAN-D4": 166.1, "ωB97M(2)": 152.1, "CCSD(T)": 161.9}, {"member": "ZnHI", "note": "In ωB97M-V, the saddle is a mixture of spins (⟨S²⟩ is 0.31, against 0.00 for a pure singlet), and its energy isn't corrected for that.", "ωB97M-V": 271.8, "PBE0-D3(BJ)": 245.3, "r²SCAN-D4": 240.7, "ωB97M(2)": 278.2, "CCSD(T)": 254.5}, {"member": "SeHI", "note": "The saddle is a singlet, and leads to products of that spin or to their complex. Reaching the triplet product needs a change of spin, and a saddle in that spin may lie lower. Se has a degenerate ground state, whose spin–orbit lowering (about 12 kJ/mol to first order) is treated only roughly, and may be missed in part or wholly. Every method shares that error. Its own record has more doubts.", "ωB97M-V": 219.2, "PBE0-D3(BJ)": 218.8, "r²SCAN-D4": 218.9, "ωB97M(2)": 221.0, "CCSD(T)": 216.2}, {"member": "TeHI", "note": "The saddle is a singlet, and leads to products of that spin or to their complex. Reaching the triplet product needs a change of spin, and a saddle in that spin may lie lower. Te has a degenerate ground state, whose spin–orbit lowering (about 27 kJ/mol to first order) is treated only roughly, and may be missed in part or wholly. Every method shares that error. In ωB97M-V, the saddle is a mixture of spins (⟨S²⟩ is 0.83, against 0.00 for a pure singlet), and its energy isn't corrected for that.", "ωB97M-V": 157.1, "PBE0-D3(BJ)": 160.4, "r²SCAN-D4": 152.8, "ωB97M(2)": 171.0}], "agreement": {"margin": 4.0, "all methods": {"on_each_member's_sign": {"agree": 5, "disagree": 0}, "on_each_pair's_order": {"agree": 8, "disagree": 2}}, "PBE0-D3(BJ) against ωB97M-V": {"on_each_member's_sign": {"agree": 5, "disagree": 0}, "on_each_pair's_order": {"agree": 8, "disagree": 1, "too_close_to_tell": 1}, "mean_difference": -13.8, "mean_absolute_difference_as_percent_of_the_mean_size": 7.3, "mean_absolute_difference_in_changes_between_members_as_percent_of_their_mean_size": 29.2}, "r²SCAN-D4 against ωB97M-V": {"on_each_member's_sign": {"agree": 5, "disagree": 0}, "on_each_pair's_order": {"agree": 9, "disagree": 0, "too_close_to_tell": 1}, "mean_difference": -13.1, "mean_absolute_difference_as_percent_of_the_mean_size": 6.4, "mean_absolute_difference_in_changes_between_members_as_percent_of_their_mean_size": 31.4}, "ωB97M(2) against ωB97M-V": {"on_each_member's_sign": {"agree": 5, "disagree": 0}, "on_each_pair's_order": {"agree": 8, "disagree": 1, "too_close_to_tell": 1}, "mean_difference": -0.96, "mean_absolute_difference_as_percent_of_the_mean_size": 4.7, "mean_absolute_difference_in_changes_between_members_as_percent_of_their_mean_size": 27.4}, "CCSD(T) against ωB97M-V": {"on_each_member's_sign": {"agree": 4, "disagree": 0}, "on_each_pair's_order": {"agree": 5, "disagree": 0, "too_close_to_tell": 1}, "mean_difference": -5.4, "mean_absolute_difference_as_percent_of_the_mean_size": 3.5, "mean_absolute_difference_in_changes_between_members_as_percent_of_their_mean_size": 21.8}}}]}